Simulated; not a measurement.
{"formula": "RbGdSe2", "space_group": "R-3m", "property": "effective masses", "method": {"name": "r²SCAN+rVV10 without spin–orbit coupling or phonons, as the bare bands' conductivity masses, averaged over each edge's carriers at 300 K", "program": "The DFT code and BoltzTraP2 26.3.1", "known_error": "We have no test on magnets, whose masses depend strongly on the functional."}, "notes": ["A carrier's mass is the harmonic mean over directions.", "The distance to the next band is the least at one k-point, among the states within 0.1 eV of the edge.", "The masses are averaged over magnetic domains.", "Spin–orbit coupling on its heavy atoms can change the masses markedly.", "The moments are held in their order, which a real crystal may have lost at 300 K. Another order, even of nearly the same energy, can halve or double a heavy mass.", "The remaining notes are on the crystal's structure and ground state.", "The gap in r²SCAN+rVV10 is typically 20 to 30% too narrow, by our tests.", "r²SCAN+rVV10 can choose the wrong magnetic order, or give one to a crystal that really has none."], "structure": {"cell": {"a": 4.242, "c": 23.685}, "sites": [["Rb", "3a", 0, 0, 0], ["Gd", "3b", 0, 0, 0.5], ["Se", "6c", 0, 0, 0.233]], "relaxed_in": "r²SCAN+rVV10", "starting_structure": "a measured one from the Crystallography Open Database"}, "values": {"electron_mass_mₑ": 0.64, "electron_masses_by_direction_mₑ": {"in the ab plane": 0.59, "along c": 0.79}, "electron_density_of_states_mass_mₑ": 1.1, "effective_density_of_conduction_states_at_300_K_per_cm3": 2.9e+19, "distance_to_the_next_conduction_band_of_its_spin_eV": 0.26, "hole_mass_mₑ": 0.82, "hole_masses_by_direction_mₑ": {"in the ab plane": 0.59, "along c": 3.7}, "hole_density_of_states_mass_mₑ": 1.5, "effective_density_of_valence_states_at_300_K_per_cm3": 4.6e+19, "distance_to_the_next_valence_band_of_its_spin_eV": 0.0}, "ground_state": {"method": "r²SCAN+rVV10", "program": "dft", "energy_above_hull_meV_per_atom": 0, "magnetic_order": "antiferromagnetic"}, "notes_on_the_results": {"notes": ["The magnetic cell is twice as large as the crystal's primitive cell. That folds the bands, so the next band can be the same one, brought from another wavevector."]}, "run_times": {"this_property": ["r²SCAN+rVV10 single point with band energies, 6 runs (8 atoms, 196 k-points, spin-polarised): from 13 s (bands at 19 k-points) to 27 s (bands at 291 k-points) on 16 vCPUs (AMD EPYC), summing to 2.0 min.", "BoltzTraP2, band interpolation and Boltzmann transport (8 atoms, 14 bands, 603 irreducible k-points): 35 s on 4 vCPUs (Intel Xeon).", "Together these used 34 vCPU-minutes."]}}